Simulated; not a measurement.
{"formula": "La3InO6", "space_group": "Cmc2_1", "property": "spontaneous polarisation and its reversal", "method": {"name": "r²SCAN, by the Berry phase along a path from a relaxed non-polar structure, at 0 K", "program": "The DFT code, with our own scripts for that structure, the path, the branch and the barrier", "known_error": "In our tests on 22 ferroelectric phases, the polarisation at 0 K was typically 28% from the one measured at finite temperature and usually too high, by half or more in all five with barriers under 5 meV per atom. At worst it was 6.6 times the measured one in SrBi₂Ta₂O₉ and 3.5 times in Sn₂P₂S₆, or 1.9 and 2.3 times other published values, which we took up only after seeing those misses. No measurement tests the barrier or the field."}, "notes": ["The polarisation is the change from the reference, a non-polar structure halfway to the reversed crystal, on the one branch that the Berry phase follows over 7 points of a path from there to the crystal, which are interpolated and not relaxed. It is the charge that this route carries, and one that moves other atoms, or turns whole molecules, can give another size or the opposite sign.", "The reference was relaxed with its symmetry held, and is given with its own axes, origin and order of sites.", "The reference is the top of the path. Another route could be easier.", "The ideal field comes from the path's steepest slope of the energy against the polarisation, with the whole crystal turning over at once. Real crystals switch at far lower fields, by moving the walls between domains, if they don't break down first.", "Of six far references that were found, DFT was given only the two that a learned potential, PET-OMat, chose after relaxing each itself. No value here is the potential's.", "Beside a near reference, a far one is taken for the top of the polar well only where a firm path with a low barrier leads to it.", "The remaining notes are on the crystal's structure and ground state.", "The gap in r²SCAN is typically 20 to 30% too narrow, by our tests."], "caution": "Some of these results are doubtful; see the notes after them.", "values": {"spontaneous_polarisation_μC_per_cm2": 27.0, "switching_barrier_upper_bound_meV_per_atom": 119, "polar_well_depth_upper_bound_meV_per_atom": 119, "ideal_switching_field_upper_bound_MV_per_cm": 112, "its_components_along_the_axes_μC_per_cm2": {"c": 27.0}, "quanta_between_branches_μC_per_cm2": {"c": 28.4}, "shifts_along_the_polarisation_Å": {"La1": -0.02, "La2": 0.23, "In": 0.38, "O1": -0.3, "O2": -0.11, "O3": 0.12, "O4": 0.09}, "reference_band_gap_eV": 1.94, "reference_energy_above_the_crystal_meV_per_atom": 119, "reference_structure": {"space_group": "C2/c", "cell": {"a": 9.505, "b": 11.714, "c": 5.89, "beta": 90.69}, "sites": [["La", "4e", 0, 0.3936, 0.25], ["La", "8f", 0.2198, 0.1191, 0.2723], ["In", "4e", 0, 0.8579, 0.25], ["O", "4a", 0, 0, 0], ["O", "4c", 0.25, 0.25, 0], ["O", "8f", 0.0943, 0.2491, 0.5233], ["O", "8f", 0.1521, 0.4968, 0.9899]]}}, "structure": {"cell": {"a": 9.466, "b": 11.902, "c": 5.842}, "sites": [["La", "4a", 0, 0.1034, 0], ["La", "8b", 0.1958, 0.3934, 0.0432], ["In", "4a", 0, 0.314, 0.5678], ["O", "4a", 0, 0.2823, 0.2256], ["O", "4a", 0, 0.4681, 0.734], ["O", "8b", 0.1594, 0.0135, 0.2732], ["O", "8b", 0.1595, 0.2365, 0.7569]], "relaxed_in": "r²SCAN", "starting_structure": "a calculated one from the Alexandria database"}, "ground_state": {"method": "r²SCAN", "program": "dft", "energy_above_hull_meV_per_atom": 29, "magnetic_order": "none"}, "notes_on_the_results": {"notes": ["The shifts of the crystal's sites run from the reference to the crystal, and are measured from the mean of the O atoms. The largest shift in any direction is 0.76 Å, of In.", "The path has a gap at every point that was calculated.", "Another reference, in space group P2_1/m, lies 128 meV per atom above the crystal. Its unrelaxed path's barrier is 128 meV per atom. It gives the same polarisation.", "Another reference, in space group C2/c, lies 169 meV per atom above the crystal. Its unrelaxed path's barrier is 250 meV per atom. By that route the polarisation would be 15.7 μC/cm² along −c, since other atoms end in other places, and so more or less charge is carried across the crystal.", "The search went on to far references, which take a large shear, or a shift of over 1.2 Å for some atom or 0.56 Å as a root mean square. Their paths' values are printed only for comparison, since a real crystal may well not switch by so long a route.", "A far one, in space group C2/c, lies 260 meV per atom above the crystal. Its unrelaxed path's barrier is 260 meV per atom, and it carries 27.0 μC/cm².", "A far one, in space group P2_1/c, lies 68.3 meV per atom above the crystal. Its unrelaxed path's barrier is 349 meV per atom, and it carries 58.3 μC/cm²."]}, "run_times": {"this_property": ["r²SCAN relaxation, 9 runs (20 atoms): from 6 s (30 k-points, 2 steps) to 17 s (30 k-points, 11 steps) on 16 vCPUs (AMD EPYC), summing to 1.8 min.", "r²SCAN single point, 5 runs (20 atoms): from 9 s to 11 s (both of those: 120 k-points) on 16 vCPUs (AMD EPYC), summing to 50 s.", "r²SCAN single point with band energies, 6 runs (20 atoms): from 9 s (90 k-points, bands at 5 k-points) to 23 s (36 k-points, bands at 76 k-points) on 16 vCPUs (AMD EPYC), summing to 87 s.", "r²SCAN single point with band energies, 4 runs (20 atoms): from 11 s (36 k-points, bands at 5 k-points) to 22 s (36 k-points, bands at 14 k-points) on 4 vCPUs (AMD EPYC), summing to 66 s.", "r²SCAN single point with Berry-phase polarisation, 13 runs (20 atoms, 150 k-points): 46 to 69 s each on 16 vCPUs (AMD EPYC), summing to 13 min.", "r²SCAN single point with Berry-phase polarisation, 26 runs (20 atoms, 80 k-points): 41 s to 1.9 min each on 4 vCPUs (AMD EPYC), summing to 34 min.", "The learned potential PET-OMat, screening of polarisation-switching paths (20 atoms, 6 paths): 23 s on 4 vCPUs (Intel Xeon).", "Together these used 6.8 vCPU-hours."]}}